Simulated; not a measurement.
{"formula": "NbI5", "space_group": "P-1", "property": "a U for most anions' p and metals' d shells, and the gap", "method": {"name": "ACBN0, starting from the crystal as relaxed in r²SCAN+rVV10", "program": "Octopus 16.4; Quantum ESPRESSO 7.5", "run_in": "PBEsol+U by ACBN0", "as_run": ["Octopus calculated a U, less its J, for each shell below, from its own orbitals and occupations by ACBN0, self-consistently in PBEsol, without spin or spin–orbit coupling and with no atom moved."], "by_quantity": ["band gap: PBEsol with ACBN0's U's"], "in_general": "ACBN0 gives most anions' p shells and most metals' filled or filling d shells a U, from their Hartree–Fock energy, self-consistently in PBEsol without spin–orbit coupling. Its orbitals aren't orthogonalised, which can change gaps by 1 eV. A magnet starts from its ground state's order, and its orbitals' states aren't searched. On 67 crystals, four magnetic, our tests missed measured gaps by 0.5 eV on average, and by up to 2.4. Octopus calculates the U's and the bands, and Quantum ESPRESSO checks the gap with the same U's. Our own scripts read the gaps from them."}, "notes": ["Octopus calculated a U, less its J, for each shell below, from its own orbitals and occupations by ACBN0, self-consistently in PBEsol, without spin or spin–orbit coupling and with no atom moved.", "The band edges were sought on the k-mesh, and at the ground state's own edges and nearest valleys."], "values": {"band_gap_by_ACBN0_in_eV": 0.82, "mean_U_of_the_most_electronegative_anion's_p_shell_by_ACBN0_in_eV": 4.8}, "structure": {"cell": {"a": 7.031, "b": 7.623, "c": 10.353, "alpha": 108.98, "beta": 90.95, "gamma": 116.28}, "sites": [["Nb", "2i", 0.1069, 0.2231, 0.2236], ["I", "2i", 0.0759, 0.8129, 0.558], ["I", "2i", 0.1272, 0.6113, 0.85], ["I", "2i", 0.2479, 0.1897, 0.9542], ["I", "2i", 0.3167, 0.0052, 0.2507], ["I", "2i", 0.4606, 0.592, 0.3369]], "relaxed_in": "r²SCAN+rVV10", "starting_structure": "a measured one from the Crystallography Open Database"}, "notes_on_the_results": {"notes": ["Hubbard U: Nb 4d 0.45, I1 5p 4.88, I2 5p 4.51, I3 5p 5.21, I4 5p 4.48 and I5 5p 4.81 eV. No other shell gets one. A state counts towards a U by its share on that shell, so the U is smaller, often by half, where the shell's band mixes with another.", "Band gap: those U's give 0.82 eV (Quantum ESPRESSO, which checks it, gives 0.85 eV). It is indirect, and the least direct one is 0.91 eV. In plain PBEsol, on the same structure, the gap is 0.65 eV."]}, "run_times": {"this_calculation": ["Octopus, PBEsol ACBN0 self-consistent DFT+U ground state with a second run without U (12 atoms, 2×2×2 k-mesh, 42×46×62 real-space grid): 30 min on 16 vCPUs (Intel Xeon)."]}}